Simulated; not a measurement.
{"formula": "Ca2Rh3", "space_group": "Cmce", "property": "orbital make-up of the electronic states", "method": {"name": "r²SCAN, with Löwdin's projections of the states", "program": "our DFT code", "known_error": "In our tests on 61 crystals, our DFT code and VASP agreed within 0.05 eV on a centre and 1 point on a share nine times in ten, but another choice of orbitals often changes a share by 10 to 60% of itself, and typically moves a centre by 0.1 eV, or by 0.3 for an early metal's d and 0.7 for a metal's p."}, "notes": ["Our DFT code projects the states on free atoms' orbitals, made orthogonal by Löwdin's method, and our own script averages over energy, so counts and shares are approximate.", "A shell's centre is the mean energy of the middle 80% of its filled states, over all its element's atoms, and its marks are the means around their 10% and 90% points. Its count includes its share of the bonds, so a formally empty shell has one too.", "Energies are from the Fermi level, and states are counted down to −12 eV. A shell may have gaps between its marks, so its centre is a mean and needn't be a level. Weight in a distant band can pull a mark far out, and the centre too.", "Densities of states are of both spins, and are converged to about 5%, except beside narrow peaks and in dips. Those at the Fermi level are averaged over about 0.1 eV, so beside a steep edge they take in its tail.", "The rest of the states lies in shells that aren't named, such as most elements' outer s, or in no orbital, as between the atoms. Most metals' empty p shells aren't projected on, so their neighbours' counts and shares take in part of that weight.", "The empty d shell of Ca is projected on for the shares, and not for the counts.", "The d shell of Ca is wide enough to take in part of the neighbours' states, so its weight at the Fermi level can be too high."], "caution": "The crystal's structure or ground state is in some doubt; see the notes after the results.", "structure": {"cell": {"a": 5.234, "b": 9.982, "c": 7.776}, "sites": [["Ca", "8f", 0, 0.1547, 0.401], ["Rh", "4a", 0, 0, 0], ["Rh", "8e", 0.25, 0.4061, 0.25]], "relaxed_in": "r²SCAN", "starting_structure": "a calculated one from the Alexandria database"}, "values": {"filled_shells": {"Rh 4d": {"electrons_per_atom": 8.5, "centre_eV": -2.22, "lower_mark_eV": -4.0, "upper_mark_eV": -0.5}}, "states_at_the_fermi_level_per_eV_per_atom": 0.6, "mean_states_per_eV_per_atom_in_ranges_from_the_fermi_level": {"−1.5 to 0 eV": 1.26, "−0.3 to 0 eV": 0.73, "0 to 0.3 eV": 0.66, "0 to 1.5 eV": 0.54}, "shares_at_the_fermi_level_percent": {"Rh 4d": 79, "Ca 3d": 8, "the rest": 13}, "states_at_the_fermi_level_per_eV_per_atom_of_its_element": {"Ca 3d": 0.12, "Rh 4d": 0.79}}, "ground_state": {"method": "r²SCAN", "program": "our DFT code", "energy_above_hull_meV_per_atom": 72, "magnetic_order": "ferromagnetic", "kind_of_order_is_decided_in_this_method": false}, "notes_on_the_results": {"notes": ["Within 1.5 eV of the Fermi level the density of states, per eV and atom and averaged over about 0.1 eV, is highest (1.73) at −0.65 eV. Within 1.5 eV of the Fermi level it is lowest (0.37) at +1.00 eV.", "The remaining notes are on the crystal's structure and ground state.", "The magnetic order is undecided, since the lowest states are too close to rank with confidence. DFT often gives a metal weak moments that the real one lacks, so this one's may not be real."]}, "run_times": {"this_property": ["Our DFT code, r²SCAN single point with density of states, 2 runs (10 atoms, 320 k-points, 1,764-point k-mesh for the density of states, spin-polarised): 44 to 79 s each on 16 vCPUs.", "Of these, the runs added for the analysis of the shells (methods run: r²SCAN) used 12 vCPU-minutes.", "Of these, the runs added for the analysis of the Fermi level (methods run: r²SCAN) used 21 vCPU-minutes.", "A calculation may also rest on runs that weren't added for it."]}}